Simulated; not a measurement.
{"formula": "ScMo", "space_group": "P4/nmm", "property": "plasma frequency and Fermi velocity", "method": {"name": "r²SCAN", "program": "The DFT code and BoltzTraP2 26.3.1", "known_error": "In our tests on 28 metals, its plasma frequencies missed the measured ones by 13% in the median and were mostly too high, most of all in the magnets Fe and FeSn, at 1.7 and 2.6 times the measured."}, "notes": ["BoltzTraP2 interpolated the bands from 234 irreducible k-points. The sums over the Fermi surface are at 300 K, without spin–orbit coupling. The plasma frequency is Drude's, unscreened. All electrons are taken to have one mean free path λ, which isn't calculated. Correlations that make electrons heavier are left out."], "structure": {"origin_choice": 2, "cell": {"a": 3.218, "c": 7.548}, "sites": [["Sc", "2c", 0.25, 0.25, 0.1739], ["Mo", "2c", 0.25, 0.25, 0.5921]], "relaxed_in": "r²SCAN", "starting_structure": "a calculated one from the Alexandria database"}, "values": {"plasma_frequency_eV": 3.89, "rms_fermi_velocity_1e5_m_per_s": 4.13, "resistivity_times_mean_free_path_1e-16_ohm_m2": 14.1, "lowest_plasma_frequency_eV": 2.64, "highest_plasma_frequency_eV": 4.39, "resistivity_times_mean_free_path_along_best_axis_1e-16_ohm_m2": 11.5, "resistivity_times_mean_free_path_along_worst_axis_1e-16_ohm_m2": 25.9}, "ground_state": {"method": "r²SCAN", "program": "dft", "energy_above_hull_meV_per_atom": 19, "magnetic_order": "none"}, "notes_on_the_results": {"notes": ["The plasma frequency is 4.39 eV in the ab plane and 2.64 along c, with a root mean square of 3.89. On their own k-mesh, these sums have 0.67 states per eV and atom at the Fermi level.", "The resistivity times λ is 11.5 × 10⁻¹⁶ Ω m² in the ab plane and 25.9 along c, with a harmonic mean of 14.1."]}, "run_times": {"this_property": ["r²SCAN single point with band energies, 3 runs (4 atoms, 576 k-points): from 8 s (bands at 105 k-points) to 15 s (bands at 234 k-points) on 4 vCPUs (Intel Xeon), summing to 34 s.", "BoltzTraP2, band interpolation and Boltzmann transport, 2 runs (4 atoms, 6 bands): 3 s (105 irreducible k-points) and 4 s (234 irreducible k-points) on 4 vCPUs (Intel Xeon).", "Together these used 2.7 vCPU-minutes."]}}